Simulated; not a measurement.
{"formula": "Ni2VTe3", "space_group": "P2_1/m", "property": "orbital make-up of the electronic states", "method": {"name": "r²SCAN+rVV10, with Löwdin's projections of the states", "program": "our DFT code", "known_error": "In our tests on 61 crystals, our DFT code and VASP agreed within 0.05 eV on a centre and 1 point on a share nine times in ten, but another choice of orbitals often changes a share by 10 to 60% of itself, and typically moves a centre by 0.1 eV, or by 0.3 for an early metal's d and 0.7 for a metal's p."}, "notes": ["Our DFT code projects the states on free atoms' orbitals, made orthogonal by Löwdin's method, and our own script averages over energy, so counts and shares are approximate.", "A shell's centre is the mean energy of the middle 80% of its filled states, over all its element's atoms, and its marks are the means around their 10% and 90% points. Its count includes its share of the bonds, so a formally empty shell has one too.", "Energies are from the Fermi level, and states are counted down to −12 eV, or −17 for V 3d, Te 5s and Te 5p. A shell may have gaps between its marks, so its centre is a mean and needn't be a level. Weight in a distant band can pull a mark far out, and the centre too.", "Densities of states are of both spins, and are converged to about 5%, except beside narrow peaks and in dips. Those at the Fermi level are averaged over about 0.1 eV, so beside a steep edge they take in its tail.", "The rest of the states lies in shells that aren't named, such as most elements' outer s, or in no orbital, as between the atoms. Most metals' empty p shells aren't projected on, so their neighbours' counts and shares take in part of that weight.", "These states are calculated without spin–orbit coupling, which would split Te 5p.", "The remaining notes are on the crystal's structure and ground state.", "r²SCAN+rVV10 can give a metal moments that are too large, or that the real one lacks, and can choose the wrong order."], "structure": {"cell": {"a": 7.428, "b": 3.706, "c": 10.075, "beta": 108.17}, "sites": [["Ni", "2e", 0.0437, 0.25, 0.435], ["Ni", "2e", 0.5913, 0.25, 0.0871], ["V", "2e", 0.2057, 0.25, 0.6995], ["Te", "2e", 0.5723, 0.25, 0.8317], ["Te", "2e", 0.722, 0.25, 0.4913], ["Te", "2e", 0.9456, 0.25, 0.1722]], "relaxed_in": "r²SCAN+rVV10", "starting_structure": "a calculated one, made by putting other elements into a structure from the Materials Project or the Crystallography Open Database and relaxing it with the learned potential PET-OMat"}, "values": {"filled_shells": {"Ni 3d": {"electrons_per_atom": 8.9, "centre_eV": -2.08, "lower_mark_eV": -3.8, "upper_mark_eV": -0.7}, "V 3d": {"electrons_per_atom": 3.9, "centre_eV": -1.87, "lower_mark_eV": -4.7, "upper_mark_eV": -0.4}, "Te 5s": {"electrons_per_atom": 1.8, "centre_eV": -11.68, "lower_mark_eV": -12.6, "upper_mark_eV": -7.2}, "Te 5p": {"electrons_per_atom": 4.3, "centre_eV": -3.43, "lower_mark_eV": -5.5, "upper_mark_eV": -0.9}}, "states_at_the_fermi_level_per_eV_per_atom": 0.41, "mean_states_per_eV_per_atom_in_ranges_from_the_fermi_level": {"−1.5 to 0 eV": 1.11, "−0.3 to 0 eV": 0.67, "0 to 0.3 eV": 0.38, "0 to 1.5 eV": 0.6}, "shares_at_the_fermi_level_percent": {"Ni 3d": 41, "Te 5p": 35, "V 3d": 18, "Te 5s": 1, "the rest": 4}, "states_at_the_fermi_level_per_eV_per_atom_of_its_element": {"Ni 3d": 0.51, "V 3d": 0.45, "Te 5s": 0.006, "Te 5p": 0.29}}, "ground_state": {"method": "r²SCAN+rVV10", "program": "our DFT code", "energy_above_hull_meV_per_atom": 1, "magnetic_order": "antiferromagnetic"}, "notes_on_the_results": {"notes": ["Within 1.5 eV of the Fermi level the density of states, per eV and atom and averaged over about 0.1 eV, is highest (1.58) at −1.40 eV. Within 1.5 eV of the Fermi level it is lowest (0.35) at +0.10 eV."]}, "run_times": {"this_property": ["Our DFT code, r²SCAN+rVV10 single point with density of states (24 atoms, 120 k-points, 630-point k-mesh for the density of states, spin-polarised): 9.3 min on 16 vCPUs (AMD EPYC)."]}}